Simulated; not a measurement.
{"formula": "RbTaO3", "space_group": "C2/m", "property": "large polarons", "method": {"name": "r²SCAN, by Fröhlich's model and Feynman's solution of it, from the band masses, the Born charges and the vibrations at Γ", "program": "dft", "known_error": "In our tests on six simple semiconductors and halides, the electrons' coupling lay within 20% of the value that follows from measurements in five (listed by Devreese, arXiv:cond-mat/0004497) and was half of it in CuCl (whose measured phonon we took from memory), and holes, edges of d or f bands and compounds of Pb, Bi or Po weren't tested."}, "notes": ["Spin–orbit coupling is left out. Where an edge is made of the levels of Ta, other than s levels, it can change that carrier's mass severalfold, and the other values change with the mass.", "Masses are in electron masses, at the polar phonons' energy from each band edge, and α is the Fröhlich coupling. The model leaves out short-range forces, which can trap a carrier whatever its α.", "Here k is in the reciprocal vectors of the cell that is given.", "The remaining notes are on the crystal's structure and ground state.", "In a wide-gap oxide of Ti, V, Nb, Ta, Mo or W, the gap in r²SCAN is typically 0 to 15% below the measured edge of absorption, by our tests."], "structure": {"cell": {"a": 9.614, "b": 8.52, "c": 8.169, "beta": 95.06}, "sites": [["Rb", "4g", 0, 0.234, 0], ["Rb", "4i", 0.3382, 0, 0.2608], ["Ta", "4h", 0, 0.1894, 0.5], ["Ta", "4i", 0.2604, 0, 0.6959], ["O", "4i", 0.1227, 0, 0.448], ["O", "4i", 0.3315, 0, 0.909], ["O", "8j", 0.1135, 0.34, 0.3977], ["O", "8j", 0.1197, 0.1672, 0.7111]], "relaxed_in": "r²SCAN", "starting_structure": "a measured one from the Crystallography Open Database"}, "values": {"electron_frohlich_coupling": 7.38, "electron_polaron_binding_meV": null, "electron_polaron_mass_m_e": null, "hole_frohlich_coupling": null, "hole_polaron_binding_meV": null, "hole_polaron_mass_m_e": null, "mean_longitudinal_polar_phonon_meV": 63}, "ground_state": {"method": "r²SCAN", "program": "dft", "energy_above_hull_meV_per_atom": 0, "magnetic_order": "none"}, "notes_on_the_results": {"notes": ["ε∞ is 3.47 and ε₀ is 16.0, and 1/ε∞ − 1/ε₀, as a mean over directions, is 0.222. The longitudinal polar modes that screen most lie between 30 and 104 meV. One mean stands for them only roughly.", "Electrons, at the zone-boundary point k = (1, 0, 0): the conductivity mass is 4.9, and α uses ⟨√m⟩² = 4.4. Summed over the polar modes, α is 7.38, and with a mean phonon of 60 meV the length √(ħ/2mω) is 3.8 Å. The polaron is bound by 523 meV, and its mass is 130. With the band's anisotropy, the coupling adds to the polaron's mass, to first order, as α = 8.68 would in a round band. By direction and band, the masses run from about 2.1 to 15 or more, so one mass stands for them only roughly. The polaron's binding and mass count as no value, since so strongly coupled a carrier may well trap itself and hop, which a large polaron's model doesn't describe. Many carriers would lie further from the edge than the band was followed, so the conductivity mass and the polaron's mass are rough.", "Holes, at the zone-boundary point k = (0.5, 0.5, 0): by our interpolation, one of their bands is flat, or curves the other way, in some direction, so no mass is given, and the model isn't applied.", "Each band within 0.12 eV of an edge is calculated out to 0.4 Å⁻¹ from it, and interpolated smoothly between the calculated directions. The conductivity mass is from the carriers' mean squared speed in those bands, by Boltzmann's weights. Their kT is set to two fifths of the phonons' energy, so that a parabolic band's current would be carried at that energy.", "For the coupling and the range of masses, a band is taken as a parabola in each direction, which understates α and the polaron's mass where it flattens further out. Where it doesn't reach the phonons' energy, the parabola is fitted where it comes nearest to that, and is rough. In the coupling, a split-off band counts by its Boltzmann factor at 300 K, or is left out if it's over 0.04 eV away and flat in some direction. A polaron's mass is the conductivity mass times the factor that Feynman's whole solution gives for the ellipsoid that best fits its band."]}, "run_times": {"this_property": ["r²SCAN DFPT Γ-point phonons, permittivity and Born charges with their ground state (20 atoms, 32 k-points, further k-points of its own for the field's response): 31 s on 16 vCPUs (AMD EPYC).", "r²SCAN single point with band energies, 2 runs (20 atoms, 32 k-points): 18 s (bands at 105 k-points) and 19 s (bands at 189 k-points) on 16 vCPUs (AMD EPYC).", "r²SCAN single point with band energies, 2 runs (20 atoms, 32 k-points, bands at 8 k-points): 13 to 14 s each on 4 vCPUs (AMD EPYC).", "Together these used 20 vCPU-minutes."]}}